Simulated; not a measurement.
{"formula": "KGeIO6", "space_group": "P312", "property": "band gap", "method": {"name": "HSE06, without phonons or spin–orbit coupling, but for the values that name the coupling", "program": "dft", "known_error": "In our tests on crystals other than halides to which it gave 4 to 6 eV, HSE06 missed 14 measured band gaps by 0.4 eV on average, nearly always too narrow, and 28 edges of absorption by as much, either way."}, "notes": ["HSE06's band edges were sought on its k-mesh, at points where the ground state's bands lie at or near their edges, and where its own levels pointed to a narrower gap. So a place that symmetry doesn't fix is usually taken from those bands, and is only rough.", "The change that spin–orbit coupling makes to the gap is from HSE06 made self-consistent with it.", "Coordinates of k are in the reciprocal axes of the conventional cell."], "structure": {"cell": {"a": 5.028, "c": 6.05}, "sites": [["K", "1a", 0, 0, 0], ["Ge", "1d", "1/3", "2/3", 0.5], ["I", "1f", "2/3", "1/3", 0.5], ["O", "6l", 0.3822, 0.002, 0.6764]], "relaxed_in": "r²SCAN", "starting_structure": "a calculated one, made by putting other elements into a structure from the Materials Project or the Crystallography Open Database and relaxing it with the learned potential PET-OMat"}, "values": {"band_gap_eV": 4.64, "gap_type": "indirect", "valence_top_at": "near k = (0.46, −0.21, 0.29)", "conduction_bottom_at": "Γ", "least_direct_gap_eV": 4.76, "least_direct_gap_at": "Γ", "band_gap_with_spin_orbit_eV": 4.65, "least_direct_gap_with_spin_orbit_eV": 4.76}, "ground_state": {"method": "r²SCAN", "program": "dft", "energy_above_hull_meV_per_atom": 6, "band_gap_eV": 3.47, "band_gap_with_spin_orbit_eV": 3.47, "magnetic_order": "none"}, "run_times": {"this_property": ["HSE06 single point with band energies, 2 runs (9 atoms, 48 k-points): 7 s (bands at 1 k-point) and 11 s (bands at 3 k-points) on 16 vCPUs (AMD EPYC).", "HSE06+SOC single point with band energies (9 atoms, 48 k-points, bands at 1 k-point): 61 s on 16 vCPUs (AMD EPYC).", "Together these used 21 vCPU-minutes."]}}